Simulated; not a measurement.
{"material": "amorphous SiO₂/largely crystalline HfO₂ with an oxide layer of 75% Sn and 25% Mo", "family": "dipole layers between amorphous silica and largely crystalline hafnia", "design": {"dopant": "Sn", "codopant": "Mo", "share": 25}, "added_cations_1e14_per_cm2": {"Mo": 1.81, "Sn": 5.44}, "method": "Learned potentials made this structure. NEP89 quenched the two films, and PET-MAD relaxed them, and then, with every mass set to 25 u, melted the middle of the stack at 5000 K, held it at 3200 K for 4.5 ps, cooled it to 1400 K in 9 ps and then to 100 K, and relaxed it. r²SCAN at 500 eV (PAW, Γ point, dipole correction) then relaxed it for up to 12 steps, towards 0.12 eV/Å. Atoms tagged 0 stayed where the potentials put them, and those tagged 2 moved as one body. The undoped stacks' and crystalline oxides' values were calculated beforehand in the DFT code, with the same PAW files. A threshold shift is the vacuum step of a blank, which is the same stack with a layer of HfO₂, less this stack's.", "check_against_measurements": "This method missed its check: for six elements, differences between mean shifts were 0.32 V off, where 0.25 was allowed and predicting no change gives 0.44. That supports a large change's direction, and not its size. The other quantities are unchecked. No measured shift was compared for Mo. No measured shift was compared for Sn.", "limits": "There is no silicon channel, gate metal or fixed charge, and the layer was put at the interface by hand. The potentials have no explicit long-range electrostatics. PET-MAD's energies favour large dipoles more than r²SCAN's do, so it probably exaggerates differences between layers. The slab's free faces can set its gap. The melt's height is fixed by an assumed volume for each oxide, which the added thickness mostly repeats.", "note": "This is one small glass. Its step scatters from glass to glass by 0.6 to 1.2 V, depending on the layer, so only the mean of many is a prediction. A state's shares are as the DFT code divides it among the atoms, and another division would give other shares.", "zero_of_the_shifts": "The blank only adds HfO₂ to HfO₂, which should shift nothing, yet its vacuum step lies 0.26 ± 0.05 V from that of the stack with no layer, for an unknown cause. So the zero of these shifts is unsure by about that much, and those from the blank were mostly more negative than the measured ones. This layer's mean shift is negative from the blank and positive from the stack with no layer, so the calculation doesn't show which way it moves a threshold.", "threshold_shift_of_all_cells_V": {"mean": -0.128, "standard_error": 0.074, "cells": 120, "mean_from_the_stack_with_no_layer": 0.146}, "r2SCAN": {"vacuum_step_hafnia_less_silica_eV": 0.191, "slab_gap_eV": 1.697, "highest_filled_state_shares": {"Si": 0.0, "O": 0.95, "Hf": 0.04, "Sn": 0.01, "Mo": 0.0}, "lowest_empty_state_shares": {"Si": 0.06, "O": 0.57, "Hf": 0.0, "Sn": 0.36, "Mo": 0.0}, "threshold_shift_V": -2.043, "largest_force_left_eV_per_angstrom": 0.121, "dopants": {"Mo": {"effective_coordination_number": 3.73, "oxygen_bond_angstrom": 1.77, "share_of_its_oxygens_on_Si": 0.25, "share_of_its_oxygens_on_Hf": 0.25}, "Sn": {"effective_coordination_number": 4.57, "oxygen_bond_angstrom": 1.991, "share_of_its_oxygens_on_Si": 0.54, "share_of_its_oxygens_on_Hf": 0.35}}, "Si_O_Si_bridges": 40, "oxygens_on_one_Si": 16, "O_O_bonds": 0}, "structure_from_the_learned_potentials": {"cell_angstrom": [10.5, 10.5, 30.0], "elements": "Si Si Si O O O O O Si O O O O O O O O O Si O Si O O O Si O O O O O Si O Si O O Si Si O Si Si Si O O O Si O O O Si O O Si O Si Si O O O O O O O O Si O O O Si Si O Si Si Hf O O Hf Hf O Hf O O O O O O Hf O Hf O Hf Hf O O Hf Hf O O O O Hf O O Hf O O O O Hf Hf Hf O Hf O O O O O Hf O O O O O Hf O Hf Hf O Hf O O O Hf O Hf O O O O O Hf O O O O Sn Sn Mo O O O O O O O O O O Sn O O O O Sn Sn Sn O O O Mo", "tags": "10100011001001011011010010101011010110001111011001101101000110010101100012212221222112122222121212221112112111221111212111212122111122222121112111111111111111111111111111", "positions_angstrom": [[5.836, 9.412, 10.867], [5.356, 6.507, 5.993], [5.481, 1.665, 9.312], [4.18, 5.397, 5.832], [1.628, 4.806, 5.76], [1.114, 8.47, 7.927], [4.736, 2.754, 10.447], [7.086, 3.67, 10.984], [8.049, 5.33, 6.204], [6.78, 2.412, 8.657], [6.526, 8.467, 17.521], [6.089, 2.103, 6.141], [2.906, 4.525, 8.056], [7.129, 4.965, 13.584], [0.042, 10.028, 6.128], [9.601, 2.91, 9.945], [9.262, 4.492, 12.136], [6.75, 5.894, 5.399], [3.418, 5.509, 9.233], [7.415, 9.079, 11.019], [1.043, 8.726, 6.334], [5.328, 8.188, 9.932], [2.514, 9.02, 5.775], [9.442, 9.755, 8.461], [0.302, 1.845, 9.642], [4.476, 9.098, 7.679], [1.286, 8.77, 18.933], [7.927, 3.803, 6.713], [9.627, 9.344, 12.452], [8.487, 1.21, 6.91], [8.682, 3.968, 10.722], [1.532, 10.238, 12.718], [0.017, 8.71, 9.084], [10.146, 1.635, 17.132], [3.513, 2.834, 6.119], [0.404, 9.988, 11.648], [6.036, 9.943, 17.084], [0.571, 7.324, 5.674], [4.574, 1.642, 6.492], [4.758, 7.742, 8.513], [5.577, 4.191, 10.873], [10.436, 0.801, 10.817], [5.808, 0.347, 10.103], [7.288, 5.752, 16.644], [0.358, 5.767, 6.113], [1.812, 2.368, 9.806], [0.847, 9.027, 10.423], [5.62, 6.753, 7.575], [9.351, 6.058, 8.639], [2.557, 5.161, 10.565], [8.615, 5.17, 9.707], [4.083, 9.208, 6.098], [5.002, 5.175, 9.715], [2.147, 2.548, 14.337], [9.804, 0.37, 7.332], [9.696, 7.386, 9.452], [4.896, 7.964, 5.374], [0.142, 5.61, 7.734], [4.504, 1.344, 8.097], [10.32, 9.671, 15.482], [5.504, 6.974, 13.459], [0.369, 1.413, 8.037], [4.37, 0.25, 5.674], [8.546, 5.593, 13.11], [9.456, 5.36, 5.378], [1.861, 2.769, 12.741], [3.315, 7.041, 8.679], [5.559, 5.393, 13.693], [8.175, 8.642, 12.354], [8.207, 6.273, 7.525], [3.06, 4.377, 6.433], [7.349, 2.369, 7.121], [9.99, 7.501, 19.254], [9.906, 5.175, 24.57], [6.409, 7.982, 24.626], [8.292, 10.15, 20.452], [1.159, 9.133, 24.195], [9.908, 10.425, 24.571], [8.156, 3.883, 24.199], [6.298, 6.25, 20.962], [1.158, 7.663, 22.804], [1.156, 5.139, 22.612], [2.906, 5.176, 24.566], [1.104, 0.891, 18.972], [9.952, 6.747, 17.242], [2.908, 1.3, 23.096], [8.092, 6.607, 19.186], [8.159, 9.132, 24.199], [6.404, 2.733, 24.626], [6.407, 1.296, 23.101], [1.157, 3.883, 24.194], [8.155, 2.412, 22.813], [6.498, 3.766, 20.599], [2.908, 6.55, 23.096], [8.129, 4.977, 20.474], [4.666, 10.389, 22.613], [6.327, 1.011, 20.896], [2.908, 7.986, 24.621], [4.663, 5.14, 22.614], [4.658, 3.883, 24.196], [3.06, 0.965, 20.684], [2.931, 6.225, 21.036], [1.229, 10.08, 20.59], [8.158, 7.662, 22.81], [7.315, 9.381, 13.565], [4.625, 3.029, 19.263], [8.157, 5.136, 22.616], [2.904, 7.488, 19.501], [0.44, 10.086, 17.489], [2.698, 2.426, 19.109], [4.66, 7.664, 22.808], [9.905, 1.297, 23.099], [1.216, 6.294, 19.105], [8.208, 1.1, 19.092], [3.053, 8.407, 14.129], [4.576, 6.085, 18.984], [8.157, 10.387, 22.616], [6.554, 2.363, 18.969], [6.407, 5.173, 24.573], [1.068, 3.617, 15.016], [0.982, 3.512, 18.942], [9.916, 6.272, 20.961], [1.156, 10.389, 22.612], [9.824, 2.383, 19.362], [9.911, 7.985, 24.622], [4.787, 10.173, 20.419], [4.661, 9.133, 24.197], [1.155, 2.412, 22.805], [1.083, 4.878, 20.527], [2.791, 3.762, 20.692], [9.953, 8.953, 20.818], [9.971, 1.046, 20.974], [6.409, 6.547, 23.1], [4.658, 2.414, 22.807], [9.907, 6.548, 23.098], [6.408, 10.423, 24.575], [2.909, 10.426, 24.565], [9.838, 3.765, 20.856], [2.906, 2.736, 24.62], [9.059, 1.563, 14.522], [4.667, 4.715, 20.523], [2.876, 8.942, 20.936], [9.908, 2.735, 24.624], [6.635, 8.996, 20.432], [3.019, 2.819, 17.182], [6.199, 7.422, 19.175], [8.437, 10.059, 15.083], [10.075, 2.584, 15.603], [1.377, 1.254, 14.917], [8.199, 8.004, 15.478], [9.152, 3.922, 16.068], [7.349, 0.264, 16.499], [2.108, 9.622, 16.591], [8.314, 7.034, 12.398], [8.284, 3.632, 18.864], [4.918, 4.574, 12.308], [4.482, 8.642, 19.099], [4.838, 4.92, 15.026], [1.765, 9.768, 14.654], [4.991, 9.578, 12.208], [6.22, 2.898, 17.047], [9.482, 5.816, 14.394], [3.731, 2.509, 14.516], [4.586, 3.298, 16.145], [2.748, 3.319, 11.176], [4.959, 8.774, 14.025], [9.303, 9.271, 18.412], [5.482, 0.405, 18.35], [5.1, 9.799, 15.715], [8.715, 6.418, 16.032]]}, "structure_after_r2SCAN": {"cell_angstrom": [10.5, 10.5, 30.0], "elements": "Si Si Si O O O O O Si O O O O O O O O O Si O Si O O O Si O O O O O Si O Si O O Si Si O Si Si Si O O O Si O O O Si O O Si O Si Si O O O O O O O O Si O O O Si Si O Si Si Hf O O Hf Hf O Hf O O O O O O Hf O Hf O Hf Hf O O Hf Hf O O O O Hf O O Hf O O O O Hf Hf Hf O Hf O O O O O Hf O O O O O Hf O Hf Hf O Hf O O O Hf O Hf O O O O O Hf O O O O Sn Sn Mo O O O O O O O O O O Sn O O O O Sn Sn Sn O O O Mo", "tags": "10100011001001011011010010101011010110001111011001101101000110010101100012212221222112122222121212221112112111221111212111212122111122222121112111111111111111111111111111", "positions_angstrom": [[5.972, 9.366, 10.878], [5.356, 6.507, 5.993], [5.506, 1.629, 9.319], [4.18, 5.397, 5.832], [1.628, 4.806, 5.76], [1.114, 8.47, 7.927], [4.76, 2.724, 10.432], [7.112, 3.672, 10.933], [8.049, 5.33, 6.204], [6.78, 2.412, 8.657], [7.117, 8.176, 17.508], [6.089, 2.103, 6.141], [2.906, 4.525, 8.056], [7.426, 4.8, 13.533], [0.042, 10.028, 6.128], [9.384, 2.557, 9.95], [9.444, 4.311, 12.004], [6.75, 5.894, 5.399], [3.43, 5.502, 9.244], [7.533, 8.924, 11.029], [1.043, 8.726, 6.334], [5.363, 8.195, 9.919], [2.514, 9.02, 5.775], [9.442, 9.755, 8.461], [0.299, 1.814, 9.652], [4.476, 9.098, 7.679], [1.9, 8.463, 18.926], [7.927, 3.803, 6.713], [9.742, 9.334, 12.44], [8.487, 1.21, 6.91], [8.704, 3.815, 10.662], [1.75, 9.876, 12.733], [0.017, 8.71, 9.084], [10.784, 1.37, 17.096], [3.513, 2.834, 6.119], [0.595, 9.881, 11.681], [6.594, 9.656, 17.122], [0.571, 7.324, 5.674], [4.574, 1.642, 6.492], [4.758, 7.742, 8.513], [5.604, 4.166, 10.881], [10.816, 0.774, 10.886], [5.912, 0.306, 10.086], [7.874, 5.482, 16.639], [0.358, 5.767, 6.113], [1.622, 2.703, 9.768], [0.883, 8.935, 10.404], [5.62, 6.753, 7.575], [9.351, 6.058, 8.639], [2.608, 5.171, 10.611], [8.784, 4.996, 9.624], [4.083, 9.208, 6.098], [5.008, 5.146, 9.718], [2.77, 2.23, 14.308], [9.804, 0.37, 7.332], [9.655, 7.397, 9.436], [4.896, 7.964, 5.374], [0.142, 5.61, 7.734], [4.504, 1.344, 8.097], [10.804, 9.394, 15.486], [5.902, 6.839, 13.508], [0.369, 1.413, 8.037], [4.37, 0.25, 5.674], [8.836, 5.422, 13.048], [9.456, 5.36, 5.378], [2.491, 2.237, 12.673], [3.315, 7.041, 8.679], [5.871, 5.26, 13.729], [8.358, 8.488, 12.338], [8.207, 6.273, 7.525], [3.06, 4.377, 6.433], [7.349, 2.369, 7.121], [10.624, 7.172, 19.244], [10.557, 4.84, 24.581], [7.06, 7.647, 24.636], [8.926, 9.851, 20.469], [1.81, 8.798, 24.205], [10.559, 10.09, 24.582], [8.807, 3.548, 24.21], [6.946, 5.926, 20.956], [1.809, 7.328, 22.815], [1.807, 4.804, 22.623], [3.557, 4.841, 24.576], [1.722, 0.58, 18.971], [10.547, 6.457, 17.158], [3.559, 0.965, 23.106], [8.728, 6.296, 19.176], [8.81, 8.797, 24.21], [7.055, 2.398, 24.637], [7.058, 0.961, 23.112], [1.808, 3.548, 24.205], [8.806, 2.077, 22.823], [7.139, 3.438, 20.601], [3.559, 6.215, 23.107], [8.766, 4.661, 20.486], [5.317, 10.054, 22.624], [6.98, 0.677, 20.907], [3.559, 7.651, 24.632], [5.314, 4.805, 22.625], [5.309, 3.548, 24.207], [3.705, 0.634, 20.668], [3.577, 5.896, 21.025], [1.851, 9.754, 20.597], [8.809, 7.328, 22.821], [7.576, 9.149, 13.642], [5.26, 2.737, 19.249], [8.808, 4.801, 22.626], [3.53, 7.178, 19.506], [1.006, 9.792, 17.517], [3.338, 2.111, 19.14], [5.311, 7.329, 22.818], [10.556, 0.962, 23.109], [1.843, 5.975, 19.096], [8.846, 0.798, 19.09], [3.524, 8.182, 14.057], [5.226, 5.764, 18.978], [8.808, 10.052, 22.627], [7.189, 2.072, 18.96], [7.058, 4.838, 24.584], [1.653, 3.312, 14.878], [1.624, 3.199, 18.968], [10.557, 5.952, 20.952], [1.807, 10.054, 22.623], [10.46, 2.088, 19.386], [10.562, 7.65, 24.633], [5.432, 9.855, 20.449], [5.312, 8.798, 24.207], [1.806, 2.077, 22.816], [1.725, 4.564, 20.538], [3.434, 3.433, 20.708], [10.58, 8.626, 20.798], [10.618, 0.719, 20.978], [7.06, 6.212, 23.11], [5.309, 2.079, 22.817], [10.558, 6.213, 23.108], [7.059, 10.088, 24.586], [3.56, 10.091, 24.575], [10.471, 3.447, 20.874], [3.556, 2.401, 24.631], [9.638, 1.25, 14.511], [5.307, 4.402, 20.533], [3.489, 8.606, 20.945], [10.559, 2.4, 24.634], [7.29, 8.672, 20.42], [3.602, 2.508, 17.183], [6.838, 7.106, 19.17], [8.934, 9.763, 15.058], [10.674, 2.289, 15.56], [2.018, 0.941, 14.913], [8.762, 7.713, 15.385], [9.775, 3.648, 16.017], [7.882, -0.016, 16.486], [2.598, 9.218, 16.554], [8.637, 6.892, 12.354], [8.924, 3.333, 18.859], [5.084, 4.565, 12.354], [5.126, 8.324, 19.13], [5.25, 4.754, 15.103], [2.189, 9.448, 14.643], [5.264, 9.549, 12.285], [6.815, 2.626, 17.021], [9.883, 5.532, 14.255], [4.348, 2.282, 14.505], [5.156, 3.066, 16.178], [2.758, 3.312, 11.171], [5.412, 8.649, 14.078], [9.907, 8.948, 18.401], [6.09, 0.114, 18.396], [5.569, 9.55, 15.818], [9.283, 6.128, 15.979]]}, "run_times": ["melt and quench of 2 cells with the learned potential PET-MAD, 64 runs (170 atoms): 3,435 to 5,877 s each on 4 vCPUs (AMD EPYC, Intel Xeon).", "r²SCAN relaxation, 128 runs (170 atoms): 149 to 1,060 s each on 16 vCPUs (AMD EPYC, Intel Xeon).", "HSE06 single point, 3 runs (170 atoms): 478 to 799 s each on 16 vCPUs (AMD EPYC, Intel Xeon)."]}